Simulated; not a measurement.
{"formula": "Ta0.5Cr0.5", "space_group": "Im-3m", "property": "random alloy", "of": {"alloy": "Ta1-xCrx", "x": 0.5}, "method": {"name": "r²SCAN on a special quasirandom cell of 60 atoms, at 0 K and without the entropy of mixing", "program": "The DFT code, and icet 4.0 for the arrangement", "known_error": "In our tests on six alloys of two metals, the mixing energy missed the measured or fitted one by 17 meV per atom on average, and by 48 in Cu–Au; but only one of those (Fe–V) had Cr, Fe or Co, and in other tests the formation energies of several compounds of these metals were 100 to 200 meV per atom off."}, "notes": ["The cell's spins were started in the antiferromagnetic order that was found for Cr. No other start was tried, so a lower state may exist, and a real alloy's spins may be disordered. The mixing energy is taken from each end member's own lowest state, which for Ta has no moments.", "In our tests on metals, r²SCAN made strong magnets' moments 14% too large on average, and gave moments to many that have no magnetic order, which can also shift a mixing energy.", "Spin–orbit coupling is left out, though it is strong on Ta, and can change or remove the moments, and with them the order and any gap.", "The distances are means over each shared site's 8 nearest atoms.", "The formation energy is relative to bcc Ta and antiferromagnetic bcc Cr.", "r²SCAN puts the magnetic metals Cr, Fe and Co too low in energy beside many of their compounds, so one that has been made can seem unstable, most of all where that element is among its competing phases. In our tests, the formation energies of CoSb, Co₂P, Zr₂Co, HfCo₂, FeGe, FeSi and Cr₃Si lay about 0.1 to 0.2 eV per atom above measured ones, but those of Pt's alloys with Cr or Fe (CrPt₃, FePt, FePt₃ and Fe₃Pt) lay about as far below."], "values": {"mixing_energy_meV_per_atom": 180.8, "interaction_parameter_eV_per_shared_site": 0.723, "formation_energy_eV_per_atom": 0.181, "net_spin_moment_μB_per_atom": null, "mean_sizes_of_spin_moments_in_atomic_spheres_μB": {"Ta": 0.18, "Cr": 2.11}, "density_g_per_cm3": 12.47, "volume_Å3_per_atom": 15.51, "volume_above_vegards_law_percent": 0.8, "mean_nearest_neighbour_distances_Å": {"Ta–Ta": 2.78, "Ta–Cr": 2.71, "Cr–Cr": 2.68}}, "structure": {"cell": {"a": 3.142}, "sites": [[{"Ta": 0.5, "Cr": 0.5}, "2a", 0, 0, 0]], "relaxed_in": "r²SCAN", "starting_structure": "one between the relaxed Ta and Cr, both begun in the structure of Ta, which is a measured one from the Crystallography Open Database"}, "ground_state": {"method": "r²SCAN", "program": "dft", "energy_above_hull_meV_per_atom": 185}, "notes_on_the_results": {"notes": ["Among measured and predicted phases the hull is of Ta (P-42_1m) and Cr in its lowest form, and lies 4 meV per atom below the end members in this structure, from which the mixing energy is taken.", "The mixing energy takes the end members on the cell's own k-points, and would be 181.1 meV per atom with them on their usual meshes. In our tests on small cells of metals, the k-points left errors of up to 4 meV per atom in the mixing energy.", "The cell's net moment of 0.06 μB per atom doesn't count as a value, since it depends on how this one arrangement shares the atoms between the two directions of spin.", "The structure is the supercell's average, in Ta's symmetry, and the atoms lie up to 0.17 Å from its sites. A learned potential took the relaxation's first steps, and DFT finished it.", "Another structure of this formula, one from OQMD in space group P6_3/mmc, lies 82 meV per atom below the crystal. That structure has a formation energy of 0.099 eV per atom and 15.0 Å³ per atom, and is listed with 24 atoms in its primitive cell. On its own mesh of k-points, that structure's gap is zero in r²SCAN (a full calculation may find another magnetic order, and a gap that differs by about 1 eV)."]}, "run_times": {"this_property": ["r²SCAN single point, 27 runs: from 1 s (1 atom, 15×15×15 k-mesh, light settings) to 2.5 min (2 atoms, 3,000 k-points, spin-polarised) on 4 vCPUs, summing to 5.9 min.", "r²SCAN single point (60 atoms, 100 k-points, spin-polarised): 56 min on 32 vCPUs (AMD EPYC).", "r²SCAN relaxation, 6 runs: from 5 s (1 atom, 17×17×17 k-mesh, 4 steps) to 23 s (2 atoms, 8,788 k-points, spin-polarised, 5 steps) on 4 vCPUs, summing to 63 s.", "r²SCAN relaxation (60 atoms, 48 k-points, spin-polarised, 4 steps): 1.9 h on 16 vCPUs (AMD EPYC).", "r²SCAN single point with band energies, 4 runs: from 2 s (1 atom, 14×14×14 k-mesh, bands at 376 k-points) to 8 s (2 atoms, 8,788 k-points, bands at 819 k-points, spin-polarised) on 4 vCPUs, summing to 20 s.", "r²SCAN single point with density of states (1 atom, 20×20×20 k-mesh): 2 s on 4 vCPUs (Intel Xeon).", "r²SCAN+SOC single point with density of states (1 atom, 20×20×20 k-mesh): 8 s on 4 vCPUs (Intel Xeon).", "The learned potential PET-OMat, first guess at the structure, which DFT may not use (1 atom): 8 s on 4 vCPUs (AMD EPYC).", "The learned potential PET-OMat, relaxations of the shaken end members, with the choice of their supercell (60 atoms): 20 s on 4 vCPUs (AMD EPYC).", "icet and the learned potential PET-OMat, search for a special quasirandom structure, and its relaxation to start DFT from (60 atoms): 27 s on 4 vCPUs (AMD EPYC).", "r²SCAN relaxation, unconverged (60 atoms, 48 k-points, spin-polarised, 6 steps): 2.3 h on 16 vCPUs (AMD EPYC).", "Together these used 97 vCPU-hours.", "Of these, the runs added for a random alloy's supercell used 97 vCPU-hours.", "Its runs, timed or not, include those on its pure end members."]}}